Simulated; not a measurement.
{"material": "amorphous Sb₄₀Ge₂₅Te₃₅", "family": "selector and phase-change alloys", "design": {"base": "Ge", "second": "Te", "second_percent": 35, "third": "Sb", "third_percent": 40, "fourth": null, "fourth_percent": 0}, "nominal_atomic_percent": {"Ge": 25.0, "Sb": 40.0, "Te": 35.0}, "method": "One cell of this glass, which learned potentials quenched from the melt and DFT then relaxed. One cell's values scatter about the glass's. The melts were cooled under a load, which was chosen to bring six trial glasses near their measured densities. So fast a quench leaves more disorder than a real glass has, and the composition may really crystallise or unmix. VASP then calculated the cells in r²SCAN+rVV10 at one k-point, without spin. A cell counts as relaxed if no force is over 0.15 eV/Å. A learned potential proposes how the ions follow a strain or a field, and directions in which it slides are pinned. That can leave one cell's modulus a fifth too high. The moduli are Voigt's averages, an upper bound. Neighbours are counted within 0.4 Å of the sum of their covalent radii but not across four-membered rings, and their means are over the atoms. The mean bond length averages each kind of bond's median. The formation energy is from the elements' crystals and molecules, whose runs had their own cutoff and k-meshes, with no correction. The electrons' responses are plain r²SCAN's. The spectrum is of independent electrons on a finer mesh, with the empty bands raised by HSE06's shift. Tauc's line is fitted where α is 100,000 to 400,000 per cm. The index is at 1550 nm, from that spectrum alone. The index leaves out the defects' absorption, below the Tauc gap or under 0.25 eV in r²SCAN. A nearly gapless cell's index can be a fifth from the others'.", "check_against_measurements": {"summary": "Against measurements on chalcogenide films and glasses, this method's mean error, and its root-mean-square error in a change, were: density 3% low and 4% (32 cases, and 1 with no value); Young's modulus 14% low and 20% (32 cases); index 7% high and 11% (18 cases); dielectric constant κ 4% high and 24% (8 cases, and 2 with no value); Tauc gap 22% low and 29% (27 cases). Over amorphous materials of all sorts, they were 1% high and 2% for 50 bond lengths, and 1% high and 13% for 53 coordination numbers. Between like materials the Tauc gap did no better than predicting no change. There were too few cases to judge dielectric constant κ. No formation energy or thermal conductivity was compared.", "properties": {"density": {"bar": "met", "least_change_taken_as_resolved": "10%"}, "Young's modulus": {"bar": "missed, with an error in a change of 20%, against a bar of 13% and 44% for predicting no change", "least_change_taken_as_resolved": "22%"}, "refractive index": {"bar": "missed, with an error in a change of 11%, against a bar of 3.5% and 22% for predicting no change", "least_change_taken_as_resolved": "13%"}, "mean bond length": {"bar": "missed, with an error in a change of 2.7% among films, against a bar of 2% and 22% for predicting no change", "least_change_taken_as_resolved": "4%"}, "mean coordination number": {"bar": "missed, with an error in a change of 13% (15% among films), against a bar of 10% and 69% for predicting no change", "least_change_taken_as_resolved": "17%"}}, "failed": {"Tauc gap, between like materials": "an error in a change of 29%, against a bar of 9% and 24% for predicting no change"}}, "atoms_in_the_cell": {"Ge": 25, "Sb": 40, "Te": 35}, "density_g_per_cm3": 5.773, "youngs_modulus_gpa": 29.295, "mean_coordination": 2.94, "mean_bond_length_angstrom": 2.764, "formation_energy_ev_per_atom": 0.082, "bulk_modulus_gpa": 20.653, "shear_modulus_gpa": 11.592, "failures": [], "structure_from_the_learned_potential": {"cubic_cell_side_angstrom": 14.623, "positions_angstrom": {"Ge": [[2.31, 12.584, 4.785], [11.005, 9.146, 6.486], [13.752, 10.782, 8.907], [3.165, 9.491, 13.312], [10.877, 12.599, 1.66], [11.012, 10.234, 2.275], [9.986, 5.014, 0.677], [10.606, 13.417, 12.411], [10.538, 4.966, 12.858], [0.194, 4.11, 7.908], [12.665, 6.616, 9.617], [7.22, 0.093, 11.73], [9.397, 0.191, 4.506], [3.765, 1.637, 12.456], [5.525, 13.017, 12.343], [5.815, 11.016, 10.975], [12.239, 9.931, 4.396], [11.855, 8.735, 0.502], [7.634, 11.482, 3.263], [4.764, 4.827, 9.71], [11.696, 6.526, 1.847], [4.615, 5.327, 1.612], [3.406, 13.972, 11.609], [10.65, 9.108, 12.922], [2.727, 11.576, 14.563]], "Sb": [[6.44, 10.241, 0.317], [12.958, 2.038, 11.358], [10.316, 2.668, 1.985], [6.716, 3.805, 13.107], [1.312, 10.551, 1.945], [3.088, 13.739, 8.956], [7.751, 1.453, 2.765], [10.276, 3.878, 4.756], [5.824, 6.893, 6.524], [8.272, 11.047, 9.904], [11.85, 14.278, 10.174], [5.703, 13.141, 7.538], [5.071, 12.786, 0.321], [9.232, 1.011, 13.321], [4.379, 9.254, 2.148], [9.06, 7.085, 12.005], [8.685, 6.095, 7.559], [13.275, 12.268, 5.306], [1.428, 7.49, 13.743], [14.193, 9.736, 14.22], [8.629, 9.074, 2.351], [4.952, 11.778, 3.496], [12.888, 1.418, 14.192], [0.925, 1.965, 9.277], [5.429, 0.22, 5.243], [5.64, 8.876, 12.55], [1.065, 4.795, 5.406], [1.624, 3.722, 0.604], [10.176, 2.85, 11.213], [2.196, 8.133, 8.146], [4.668, 10.757, 6.158], [13.08, 6.121, 5.27], [2.254, 1.713, 2.981], [13.415, 4.141, 0.574], [3.711, 10.944, 9.297], [2.239, 3.851, 12.402], [14.525, 13.242, 9.779], [8.999, 11.249, 12.695], [6.505, 2.399, 6.927], [1.227, 12.85, 12.731]], "Te": [[1.742, 10.097, 11.15], [12.423, 12.722, 14.199], [4.074, 3.766, 7.268], [7.506, 4.577, 9.559], [0.991, 0.703, 14.313], [8.365, 13.321, 1.32], [14.348, 2.637, 3.906], [12.767, 9.43, 11.369], [8.672, 12.49, 5.458], [8.419, 13.876, 9.547], [2.029, 6.415, 1.697], [7.506, 5.771, 0.443], [0.407, 13.066, 2.905], [10.062, 7.811, 9.403], [11.744, 14.353, 3.363], [14.021, 0.384, 7.586], [0.942, 11.065, 6.585], [10.241, 1.579, 6.496], [13.407, 8.052, 7.361], [13.082, 5.582, 12.754], [14.061, 8.234, 3.594], [7.403, 3.867, 4.576], [10.004, 7.088, 3.921], [5.667, 1.936, 10.612], [12.193, 4.313, 8.08], [4.443, 5.563, 12.778], [7.142, 9.419, 6.414], [1.216, 5.852, 9.578], [2.943, 7.441, 5.571], [2.619, 0.534, 5.673], [4.047, 3.73, 3.754], [5.274, 1.836, 0.01], [4.874, 7.506, 9.203], [11.487, 11.573, 7.741], [5.86, 7.153, 3.297]]}}, "structure_relaxed_by_dft": {"cubic_cell_side_angstrom": 14.748, "positions_angstrom": {"Ge": [[2.323, 12.587, 4.768], [11.037, 9.348, 6.619], [13.82, 11.053, 8.921], [3.155, 9.534, 13.293], [10.96, 12.677, 1.586], [11.129, 10.308, 2.247], [10.004, 5.202, 0.763], [10.741, 13.601, 12.448], [10.593, 5.03, 13.069], [0.092, 4.426, 8.489], [12.675, 7.044, 9.976], [7.331, 0.116, 11.936], [9.574, 0.165, 4.453], [3.773, 1.613, 12.621], [5.598, 13.15, 12.438], [5.902, 11.156, 11.047], [12.23, 10.035, 4.464], [12.009, 8.751, 0.541], [7.721, 11.562, 3.167], [4.905, 4.825, 9.692], [11.828, 6.611, 1.992], [4.612, 5.588, 1.792], [3.487, 14.089, 11.609], [10.758, 9.215, 13.096], [2.746, 11.587, 14.631]], "Sb": [[6.664, 10.309, 0.082], [13.098, 2.09, 11.455], [10.413, 2.854, 2.035], [6.729, 3.83, 13.445], [1.353, 10.452, 1.95], [3.325, 13.806, 8.929], [7.91, 1.472, 2.73], [10.227, 3.949, 4.821], [6.426, 6.994, 6.76], [8.391, 11.243, 9.996], [12.013, 14.476, 10.195], [5.845, 13.101, 7.346], [5.123, 12.787, 0.251], [9.382, 1.026, 13.467], [4.525, 9.379, 1.864], [9.086, 7.192, 12.246], [8.992, 6.021, 7.732], [13.334, 12.42, 5.294], [1.33, 7.572, 13.744], [14.357, 9.812, 14.429], [8.7, 9.163, 2.255], [5.03, 11.768, 3.439], [13.277, 1.357, 14.262], [0.902, 2.155, 9.668], [5.439, 0.128, 5.124], [5.67, 8.943, 12.541], [0.734, 4.619, 5.888], [1.702, 3.797, 0.455], [10.291, 2.908, 11.409], [2.12, 8.162, 8.117], [4.84, 10.619, 6.048], [12.978, 6.136, 5.645], [2.428, 1.824, 2.78], [13.629, 4.019, 0.689], [3.838, 11.014, 9.315], [2.328, 3.886, 12.378], [14.677, 13.468, 9.809], [9.137, 11.431, 12.802], [6.52, 2.216, 6.879], [1.321, 12.924, 12.747]], "Te": [[1.789, 10.209, 11.085], [12.508, 12.768, 14.233], [4.047, 3.308, 7.509], [7.629, 4.414, 9.586], [1.2, 0.544, 14.468], [8.425, 13.415, 1.279], [14.477, 2.383, 3.314], [12.695, 9.656, 11.304], [8.848, 12.543, 5.336], [8.378, 14.064, 9.664], [1.88, 6.462, 1.567], [7.425, 5.784, 0.714], [0.38, 12.96, 2.877], [9.95, 7.941, 9.624], [11.877, 14.507, 3.215], [14.417, 0.609, 7.693], [0.864, 11.206, 6.626], [10.357, 1.589, 6.467], [13.45, 8.227, 7.528], [13.143, 5.602, 12.935], [14.046, 8.23, 3.807], [7.356, 3.843, 4.529], [9.956, 7.219, 3.938], [5.782, 1.96, 10.855], [12.238, 4.418, 8.434], [4.53, 5.567, 12.862], [7.476, 9.589, 6.525], [1.065, 6.348, 10.04], [2.535, 6.76, 5.757], [2.641, 0.514, 5.469], [3.865, 4.035, 3.866], [5.218, 1.839, 0.104], [4.968, 7.563, 9.155], [11.558, 11.844, 7.721], [5.592, 7.449, 3.536]]}}, "run_times": ["melt and quench on a learned NEP in LAMMPS, and an anneal on PET-MAD-S 1.6, 6 runs (100 atoms): 1,322 to 1,473 s each on 4 vCPUs (AMD EPYC).", "r²SCAN+rVV10 relaxation in VASP, 6 runs (100 atoms): 510 to 1,568 s each on 16 vCPUs (AMD EPYC, Intel Xeon).", "r²SCAN response to a field in VASP, with no result, 3 runs: 51 to 114 s each on 16 vCPUs (AMD EPYC, Intel Xeon).", "r²SCAN+rVV10 elastic constants in VASP, 6 runs (100 atoms): 1,177 to 1,513 s each on 16 vCPUs (AMD EPYC).", "HSE06 levels in VASP, 4 runs (100 atoms): 131 to 220 s each on 16 vCPUs (AMD EPYC, Intel Xeon).", "r²SCAN optical spectrum in VASP, 4 runs (100 atoms): 686 to 1,056 s each on 16 vCPUs (AMD EPYC, Intel Xeon).", "r²SCAN response to a field in VASP (100 atoms): 4,519 s on 16 vCPUs (AMD EPYC).", "r²SCAN+rVV10 force constants in VASP (100 atoms): 596 s on 16 vCPUs (AMD EPYC)."]}